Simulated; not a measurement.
{"formula": "Ca2Ga5Sn", "space_group": "Cmcm", "property": "orbital make-up of the electronic states", "method": {"name": "r²SCAN, with Löwdin's projections of the states", "program": "our DFT code", "known_error": "In our tests on 61 crystals, our DFT code and VASP agreed within 0.05 eV on a centre and 1 point on a share nine times in ten, but another choice of orbitals often changes a share by 10 to 60% of itself, and typically moves a centre by 0.1 eV, or by 0.3 for an early metal's d and 0.7 for a metal's p."}, "notes": ["Our DFT code projects the states on free atoms' orbitals, made orthogonal by Löwdin's method, and our own script averages over energy, so counts and shares are approximate.", "A shell's centre is the mean energy of the middle 80% of its filled states, over all its element's atoms, and its marks are the means around their 10% and 90% points. Its count includes its share of the bonds, so a formally empty shell has one too.", "Energies are from the Fermi level, and states are counted down to −17 eV. A shell may have gaps between its marks, so its centre is a mean and needn't be a level. Weight in a distant band can pull a mark far out, and the centre too.", "Densities of states are of both spins, and are converged to about 5%, except beside narrow peaks and in dips. Those at the Fermi level are averaged over about 0.1 eV, so beside a steep edge they take in its tail.", "The rest of the states lies in shells that aren't named, such as most elements' outer s, or in no orbital, as between the atoms. Most metals' empty p shells aren't projected on, so their neighbours' counts and shares take in part of that weight.", "The empty d shell of Ca is projected on for the shares, and not for the counts.", "The d shell of Ca is wide enough to take in part of the neighbours' states, so its weight at the Fermi level can be too high.", "These states are calculated without spin–orbit coupling, which would split Sn 5p."], "structure": {"cell": {"a": 4.432, "b": 18.008, "c": 8.844}, "sites": [["Ca", "4a", 0, 0, 0], ["Ca", "4c", 0, 0.2016, 0.25], ["Ga", "4c", 0, 0.4154, 0.25], ["Ga", "8f", 0, 0.1898, 0.6066], ["Ga", "8f", 0, 0.3492, 0.5051], ["Sn", "4c", 0, 0.5641, 0.25]], "relaxed_in": "r²SCAN", "starting_structure": "a calculated one from the Alexandria database"}, "values": {"filled_shells": {"Ga 4s": {"electrons_per_atom": 1.1, "centre_eV": -6.77, "lower_mark_eV": -10.0, "upper_mark_eV": -2.2}, "Ga 4p": {"electrons_per_atom": 2.3, "centre_eV": -3.6, "lower_mark_eV": -8.4, "upper_mark_eV": -0.9}, "Sn 5s": {"electrons_per_atom": 1.3, "centre_eV": -7.88, "lower_mark_eV": -9.8, "upper_mark_eV": -3.3}, "Sn 5p": {"electrons_per_atom": 3.3, "centre_eV": -2.72, "lower_mark_eV": -6.3, "upper_mark_eV": -0.8}}, "states_at_the_fermi_level_per_eV_per_atom": 0.31, "mean_states_per_eV_per_atom_in_ranges_from_the_fermi_level": {"−1.5 to 0 eV": 0.32, "−0.3 to 0 eV": 0.27, "0 to 0.3 eV": 0.3, "0 to 1.5 eV": 0.38}, "shares_at_the_fermi_level_percent": {"Ga 4p": 47, "Ca 3d": 22, "Ga 4s": 13, "Sn 5p": 12, "Sn 5s": 2, "the rest": 4}, "states_at_the_fermi_level_per_eV_per_atom_of_its_element": {"Ca 3d": 0.27, "Ga 4s": 0.064, "Ga 4p": 0.23, "Sn 5s": 0.047, "Sn 5p": 0.28}}, "ground_state": {"method": "r²SCAN", "program": "our DFT code", "energy_above_hull_meV_per_atom": 59, "magnetic_order": "none"}, "notes_on_the_results": {"notes": ["Within 1.5 eV of the Fermi level the density of states, per eV and atom and averaged over about 0.1 eV, is highest (0.55) at the upper end of that range. Within 1.5 eV of the Fermi level it is lowest (0.24) at −0.35 eV."]}, "run_times": {"this_property": ["Our DFT code, r²SCAN single point with density of states, 2 runs (16 atoms, 256 k-points, 1,800-point k-mesh for the density of states): 2.5 to 2.8 min each on 16 vCPUs (Intel Xeon).", "Of these, the runs added for the analysis of the shells (methods run: r²SCAN) used 40 vCPU-minutes.", "Of these, the runs added for the analysis of the Fermi level (methods run: r²SCAN) used 45 vCPU-minutes.", "A calculation may also rest on runs that weren't added for it."]}}